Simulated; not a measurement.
{"step": "MoF6* → MoF5* + F*", "covered_by": "Cl*, 10 in the cell, or 7.4 a nm²", "face": "Mo₃Si(110)", "about": "Part of a network of reactions for the thermal atomic layer deposition of Mo3Si on itself. The slab was cut from the crystal at rev-vdW-DF2's lattice (a = 4.891 Å), and is 6.7 Å thick, with its lowest 44% of atoms held and Si outermost. In rev-vdW-DF2 it had the lowest surface energy of 15 endings of 5 low-index faces that aren't polar, each in its smallest cell, at chemical potentials midway between those of the film's equilibria with its two neighbouring solids. In rev-vdW-DF2's tests of this slab with Cl, CO and an adatom, a finer k-mesh than the energies' moved an energy of adsorption by up to 0.008 eV (0.5%), a wider cell (where the site was the same) by 0.005 eV (0.3%), and more held layers by 0.05 eV (3.1%), where the percentages are of those energies' mean size.", "method": "Plane-wave PAW DFT in our DFT code. rev-vdW-DF2 made the structures and vibrations, from starts that learned potentials proposed, and r²SCAN+rVV10, optB88-vdW and RPBE are single points on those structures. optB88-vdW is close kin to rev-vdW-DF2, so their agreement shows little. RPBE has no dispersion, so it binds large fragments too weakly, to the slab and to each other. A star marks what is adsorbed. Energies are electronic, with no zero-point energy unless they say so. PET-MAD ran with D3 dispersion. The slab is Mo48Si24, with its lowest 32 atoms held, in a cell of 1.35 nm² by 25 Å, with a dipole correction. Its k-mesh is 2×2 shifted for structures and 3×3 shifted for energies, which are extrapolated from a Gaussian smearing of 0.2 eV. Each energy had a search for lower electronic states. rev-vdW-DF2's also tested for a magnet, and the other methods have spin only where it found one. In a bond or a structure the slab's atoms are marked (s) and the layer's (l), and z is from the slab's highest atom under the layer alone. Atoms count as bonded within 1.22 times the sum of their covalent radii plus 0.1 Å, and hollows of different stacking aren't told apart. Wavenumbers are with the slab held still, so by the reduced mass the stretch of a bond to one of its atoms is too low, by up to about half where that atom is much the lighter. The layer is held still too, so the stretch of a heavy atom's bond to one of its light atoms can be several times too low. The layer's copies are spectators, and whatever the equation names is added to them. Every structure has that same count, which stay whole on the slab but are arranged anew, and its energy is taken against the layer alone, as its own search arranged it, which needn't be the lowest way. What is added can squeeze the spectators into the rest of a small cell, which can cost more than on a wide face at this coverage. Only a metal atom that is added, bare or in a complex, may bond to spectators, and not if one of its ligands is their like. Any other bond to one counts as another species, and so as another step. Whether such a layer would form, or last at a process's temperature, isn't tested here. Each reactant and product is at its lowest found, in a cell of its own with the whole layer. But MoF6* was sought by landing the free molecule, so a lower form may lie behind a barrier. A path may pass through such a form, and the values still count from the given one.", "the_layer_alone_in_rev-vdW-DF2": {"copies_by_their_bonds": {"Cl to 1 Mo and 1 Si": 6, "Cl to 1 Mo": 2, "Cl to 1 Si": 2}}, "search": "The learned potential PET-MAD began 18 scans and 40 guesses with the bonds half made, tried tops in 160 further arrangements of the spectators, and refined the lowest. DFT tried 3 of its lowest paths, and a lower one may exist. Moves between sites, of the spectators too, are taken to be faster than the step.", "known_errors": ["Against 15 barriers of small molecules on Ru, Rh, Ir and NiAl, derived from measurements (three are those of functionals that match molecular beams, one of them RPBE), the mean absolute error was 0.41 eV (46% of the mean size) in rev-vdW-DF2, 0.50 (55%) in r²SCAN+rVV10, 0.35 (39%) in optB88-vdW and 0.16 (18%) in RPBE. On average rev-vdW-DF2 put the 7 from the gas 0.56 eV (77%) too low, the 5 splittings on the surface 0.29 eV (31%) too low and the 3 recombinations 0.28 eV (22%) too high. In rev-vdW-DF2, 29 differences between them of over 0.2 eV (0.87 on average) were 58% off, and 86% had the right sign. So rev-vdW-DF2 missed our pass mark (0.2 eV and 25%, with differences under 50% off and 85% right in sign). RPBE met it. Trends between faces are barely tested. No measured case had a halogen, a precursor or a large ligand, or was on Mo or a silicide.", "In all 26 whole reactions that were checked against tabulated enthalpies (of metal halides, carbonyls and RuO₄), all four methods put the way from the gaseous precursor to the film too far uphill, by a mean 1.6 to 1.9 eV a molecule (47% to 57% of the mean size). Their spread doesn't show this error, and how it's shared among the steps is unknown.", "That check is of clean faces. Among spectators only two values were checked, water's binding among O on Ru and CO's barrier to burning among O on Rh (with 0.44 of a layer, against the measured 0.5), and the mean absolute error was 0.18 eV (20% of the mean size) in rev-vdW-DF2, 0.33 (37%) in r²SCAN+rVV10, 0.18 (21%) in optB88-vdW and 0.27 (30%) in RPBE. These are too few for a pass.", "A lower arrangement may exist. A fragment that is no step's reactant has seldom had such a start.", "Of 161 random states and tops on covered faces, a search twice as long from another seed found one lower by over 0.1 eV for 29 (18%), by 1.12 eV at most, and only a higher one for 25. It found one for 1 of the 2 that had none.", "In 14 random cases with no spin in the narrower cells, VASP's r²SCAN+rVV10 gave the saddles' heights over their two ends within 0.008 eV of this program's on average (1.0% of their mean size), and 0.04 eV at worst."], "outcome": "The top is a saddle that was converged on DFT's forces, with a negative curvature along its mode. DFT relaxations from its two sides gave the structures before and after it. Those could stop at 0.05 eV/Å, so either may be a shelf and no true minimum.", "top_above_the_reactants_eV": {"covered": {"rev-vdW-DF2": 0.16, "r²SCAN+rVV10": 0.15, "optB88-vdW": 0.17, "RPBE": -0.01, "range": "0.18 eV, 147% of their mean size (0.02 eV without RPBE)"}, "clean": {"rev-vdW-DF2": 0.56, "r²SCAN+rVV10": 0.92, "optB88-vdW": 0.66, "RPBE": 1.03}}, "top_above_the_free_molecule_eV": {"covered": {"rev-vdW-DF2": -0.65, "r²SCAN+rVV10": -1.23, "optB88-vdW": -0.88, "RPBE": 0.44, "range": "1.67 eV, 209% of their mean size (0.58 eV without RPBE)", "signs": "differ, but only by RPBE's"}, "clean": {"rev-vdW-DF2": -1.42, "r²SCAN+rVV10": -1.67, "optB88-vdW": -1.56, "RPBE": -0.22}}, "rise_of_the_top_from_the_clean_face_eV": {"rev-vdW-DF2": 0.77, "r²SCAN+rVV10": 0.44, "optB88-vdW": 0.68, "RPBE": 0.66, "range": "0.33 eV, 52% of their mean size (0.33 eV without RPBE)", "signs": "agree"}, "rates": {"about": "By transition-state theory, at kT/h over the highest in free energy of the top and the two sides, with no tunnelling, diffusion or count of equivalent paths. Where two fragments meet, a constant is per site, and is to be multiplied by both coverages. The adsorbate's atoms vibrate harmonically on a rigid slab, with imaginary modes and those under 50 cm⁻¹ raised to that, which understates the entropy of what is loosely bound. They leave out the layer's own vibrations and the entropy of its arrangements. The products apart have no energy here, so no rise to them is counted.", "°C": [200, 300, 400], "forward": {"rev-vdW-DF2_zero_point_change_to_the_top_eV": 0.0, "rev-vdW-DF2_prefactor_over_the_top_at_300_°C_per_s": "2.4e+12", "log10_rate_constant_per_s": {"rev-vdW-DF2": [10.7, 11.0, 11.2], "r²SCAN+rVV10": [10.8, 11.1, 11.3], "optB88-vdW": [10.6, 11.0, 11.2], "RPBE": [12.5, 12.5, 12.5], "range": [1.9, 1.5, 1.3], "range_without_RPBE": [0.2, 0.1, 0.1]}}, "from_the_gas": {"about": "Of an ideal gas that is trapped at every collision, and then either leaves or takes this step, on 15 sites a nm². It assumes a free way to where the path begins, which may be a ready hole in the layer, so the real chance may be orders of magnitude lower.", "collisions_per_site_and_s_at_10_Pa": [5600.0, 5100.0, 4700.0], "log10_chance_per_collision_if_the_way_in_is_free": {"rev-vdW-DF2": [0.0, 0.0, 0.0], "r²SCAN+rVV10": [0.0, 0.0, 0.0], "optB88-vdW": [0.0, 0.0, 0.0], "RPBE": [-8.6, -7.6, -6.9], "range": [8.6, 7.6, 6.9], "range_without_RPBE": [0.0, 0.0, 0.0]}}}, "in_rev-vdW-DF2": {"apart": {"MoF6*": "F to 1 Mo; F to 1 Si", "MoF5*": "Mo to 3 Mo and 3 Si; F to 1 Mo; F to 1 Si (×3)"}, "along_the_path": {"before": {"eV_against_the_top_on_the_structures_mesh": -0.16, "parting_Mo1–F6_Å": 2.19, "bonded": "F to 1 Mo; F to 1 Si"}, "top": {"eV_against_the_top_on_the_structures_mesh": 0.0, "parting_Mo1–F6_Å": 2.92, "bonded": "F to 1 Mo; F to 1 Si"}, "after": {"eV_against_the_top_on_the_structures_mesh": -0.22, "parting_Mo1–F6_Å": 3.45, "bonded": "F to 1 Mo; F to 1 Si; Mo to a spectator's Cl"}}, "at_the_top": {"bonds_to_the_slab_Å": {"F5–Mo(s)": [2.09], "F6–Si(s)": [1.64]}, "own_bonds_Å": {"Mo1–F2": 1.83, "Mo1–F3": 1.84, "Mo1–F4": 1.87, "Mo1–F5": 2.08, "Mo1–F7": 1.83}, "bader_charge_e": -1.2, "bader_charges_e": {"Mo1": 2.6, "F2": -0.55, "F3": -0.57, "F4": -0.56, "F5": -0.71, "F6": -0.86, "F7": -0.54}, "work_function_eV": {"the_layer_alone": 5.65, "with_it": 6.04}, "moment_of_the_cell_μB": 1.39, "wavenumbers_cm-1": "23i 40 72 76 99 117 144 153 175 181 190 222 230 236 248 417 574 633 656 661 704", "to_the_nearest_spectators_Å": ["F3–Cl(l) 2.99", "F5–Cl(l) 3.08", "F3–Cl(l) 3.15"], "structure_Å": "Mo1 0.00 0.00 3.38; F2 1.75 0.22 3.87; F3 -0.86 -1.51 2.79; F4 -0.49 -0.41 5.13; F5 0.51 0.27 1.37; F6 -2.18 0.62 1.53; F7 -0.74 1.67 3.51; Mo(s) 0.45 0.04 -0.70; Si(s) -1.98 1.00 -0.05; Cl(l) -3.34 -2.52 1.46; Cl(l) 3.38 1.37 1.47; Cl(l) -0.68 -4.37 1.47"}}, "notes": ["The two faces' tops are bound in unlike ways, so their difference includes a change of path.", "In RPBE the reactant lies above the free molecule at this structure, so barriers and rates from that state mean little there."], "doubts": ["The barrier to getting through the layer from the gas has no estimate here, and may be what limits this step.", "Some of these results are doubtful; see the notes after them."], "notes_on_the_results": {"doubts": ["On PET-MAD 7 of 56 starts of MoF5* broke up, so it may split where it reaches the slab, as most of those starts put it in a ready hole in the layer. Its state is only the lowest that stayed whole.", "In rev-vdW-DF2 1 of 4 starts of MoF5* on the clean face didn't stay as they were. The lowest of those became MoF4* + F*, 0.06 eV above the given state, which may be short-lived."]}, "run_times": ["a search for a fragment's layers with the learned potential PET-MAD (92 atoms): 3,029 s on 16 vCPUs (AMD EPYC).", "anneals by molecular dynamics, and relaxations with a learned potential, and not DFT (82 atoms): 42 s on one shared H100.", "relaxations with a learned potential, and not DFT (82 atoms): 2 s on one shared H100.", "rev-vdW-DF2 relaxation of a slab in our DFT code, 5 runs (82 atoms): 70 to 116 s each on 16 vCPUs (AMD EPYC).", "rev-vdW-DF2 single point on a slab in our DFT code, with a search for lower electronic states, 4 runs (82 to 89 atoms): 22 to 393 s each on 16 vCPUs (AMD EPYC).", "a search for a fragment's poses with the learned potential PET-MAD (79 atoms): 708 s on 16 vCPUs (AMD EPYC).", "a search for a step's saddles with the learned potential PET-MAD, 2 runs (79 to 89 atoms): 2,076 to 2,079 s each on 16 vCPUs (AMD EPYC).", "a search for a fragment's poses among spectators with the learned potential PET-MAD (89 atoms): 548 s on 16 vCPUs (AMD EPYC).", "rev-vdW-DF2 search for a saddle and its ends in our DFT code, with the learned potential PET-MAD choosing the steps (89 atoms): 3,599 s on 16 vCPUs (AMD EPYC).", "r²SCAN+rVV10 single point on a slab in our DFT code, with a search for lower electronic states, 2 runs (82 to 89 atoms): 185 to 430 s each on 16 vCPUs (AMD EPYC).", "optB88-vdW single point on a slab in our DFT code, with a search for lower electronic states, 2 runs (82 to 89 atoms): 49 to 706 s each on 16 vCPUs (AMD EPYC, Intel Xeon).", "RPBE single point on a slab in our DFT code, with a search for lower electronic states, 2 runs (82 to 89 atoms): 44 to 272 s each on 16 vCPUs (AMD EPYC).", "rev-vdW-DF2 force constants of an adsorbate by finite differences in our DFT code, 2 runs (89 atoms): 510 to 709 s each on 16 vCPUs (AMD EPYC)."]}